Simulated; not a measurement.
{"formula": "Tl2Cd2(SO4)3", "space_group": "P2_13", "property": "relaxed structure and ground state", "method": {"name": "PBE", "program": "dft", "in_general": "The crystal is relaxed with density functional theory in a plane-wave PAW code, using PBE, a GGA functional, with spin. DFT starts from a learned potential's guess (PET-MAD or PET-OMat) where that lies near the starting structure, and from the starting structure too where the guess goes far. A few collinear magnetic orders are tried wherever a moment survives, and the relaxation keeps the starting symmetry unless such an order lowers it. All this is at 0 K, for perfectly ordered crystals, without zero-point energy, spin–orbit coupling, a Hubbard U or long-range dispersion forces.", "caveats": ["Spin–orbit coupling, which is left out, may narrow this gap. In our tests on 202 insulators with thallium, pooled over methods from PBE and r²SCAN to hybrids and G₀W₀, it took 0.15 eV off the gap in the median, and up to 1.0."]}, "structure": {"cell": {"a": 10.605}, "sites": [["Tl", "4a", 0.0531, 0.0531, 0.0531], ["Tl", "4a", 0.816, 0.816, 0.816], ["Cd", "4a", 0.3301, 0.3301, 0.3301], ["Cd", "4a", 0.5866, 0.5866, 0.5866], ["S", "12b", 0.0142, 0.2255, 0.375], ["O", "12b", -0.0083, 0.5937, 0.1775], ["O", "12b", 0.0137, 0.0711, 0.7376], ["O", "12b", 0.0296, 0.8156, 0.2233], ["O", "12b", 0.0841, 0.854, 0.7557]], "relaxed_in": "PBE", "starting_structure": "a measured one from the Crystallography Open Database", "before_relaxation": {"space_group": "P2_13", "cell": {"a": 10.421}, "sites": [["Tl", "4a", 0.0518, 0.0518, 0.0518], ["Tl", "4a", 0.8175, 0.8175, 0.8175], ["Cd", "4a", 0.3322, 0.3322, 0.3322], ["Cd", "4a", 0.5896, 0.5896, 0.5896], ["S", "12b", 0.0141, 0.2222, 0.3758], ["O", "12b", 0.0001, 0.5958, 0.1732], ["O", "12b", 0.0121, 0.061, 0.741], ["O", "12b", 0.038, 0.8161, 0.218], ["O", "12b", 0.0981, 0.8553, 0.747]]}}, "values": {"volume_Å3_per_atom": 15.69, "density_g_per_cm3": 5.13, "formation_energy_eV_per_atom": -1.32, "band_gap_eV": 4.0, "least_direct_gap_eV": 4.01, "magnetic_order": "none"}, "measured": ["Measured at 295 K: a = 10.421 Å (Guelylah et al., Acta Crystallographica C, 1996; COD 2005699). The relaxed volume is 5.4% larger. In the measured cell, the relaxed fractional coordinates put every atom within 0.18 Å of its measured place."], "notes_on_the_results": {"notes": ["Relaxed Tl₂Cd₂(SO₄)₃: space group P2_13, 76 atoms in the primitive cell, 15.69 Å³ per atom, 5.13 g/cm³", "Neighbours: Tl1 has 9 O (3 at 2.93, 3 at 3.11 and 3 at 3.38 Å) [6 more O at 3.76 to 3.81 Å]. Tl2 has 9 O (3 at 2.94, 3 at 3.21 and 3 at 3.37 Å) [6 more O at 3.52 to 3.57 Å]. Cd1 and Cd2 have 6 O at 2.29 to 2.35 Å [CdO₆ octahedron, angles 81 to 102°]. S has 4 O (2 at 1.49, 1 at 1.50 and 1 at 1.51 Å). O1 and O4 have 1 S at 1.50 to 1.51 Å, 1 Cd at 2.29 to 2.30 Å (S–O–Cd 127 to 139°) and 1 Tl at 2.93 to 2.94 Å. O2 and O3 have 1 S at 1.49 Å, 1 Cd at 2.32 to 2.35 Å (S–O–Cd 155 to 165°) and 2 Tl at 3.11 to 3.38 Å. The shortest Tl–S distance is 3.58 Å.", "Formation energy: −1.320 eV per atom, from hcp Tl (space group P6_3/mmc), hcp Cd (space group P6_3/mmc), orthorhombic S₈ (space group Fddd) and O₂ molecules.", "Magnetism: no moments survive from a start with parallel spins.", "Band gap (PBE): 4.00 eV, indirect, from a point near k = (0.22, 0.03, 0.01) to Γ. At their nearest, the two edges' k-points lie 0.13 Å⁻¹ apart. The least direct gap is 4.01 eV, at a point near k = (0.05, 0.03, 0.05). Spin–orbit coupling, which is left out, may narrow this gap. In our tests on 202 insulators with thallium, pooled over methods from PBE and r²SCAN to hybrids and G₀W₀, it took 0.15 eV off the gap in the median, and up to 1.0. Here k is in the reciprocal axes of the conventional cell."]}, "run_times": {"this_calculation": ["The learned potential PET-MAD, first guess at the structure, which DFT may not use (76 atoms): 19 s on 4 vCPUs (AMD EPYC).", "PBE single point (76 atoms, 3×3×3 k-mesh, spin-polarised): 55 s on 16 vCPUs (AMD EPYC).", "PBE relaxation, 2 runs (76 atoms): 67 s (32 k-points, 2 steps) and 3.9 min (3×3×3 k-mesh, 15 steps) on 16 vCPUs.", "PBE single point with band energies, 3 runs (76 atoms, 3×3×3 k-mesh): from 65 s (bands at 9 k-points) to 1.8 min (bands at 19 k-points) on 16 vCPUs (AMD EPYC), summing to 4.5 min.", "Together these used 2.8 vCPU-hours."]}}